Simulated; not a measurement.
{"formula": "Li4GaBr5", "space_group": "P3m1", "property": "effective masses", "method": {"name": "r²SCAN+rVV10 without spin–orbit coupling or phonons, as the bare bands' conductivity masses, averaged over each edge's carriers at 300 K", "program": "The DFT code and BoltzTraP2 26.3.1", "known_error": "We have no test on bands as narrow as its holes', whose masses depend strongly on the functional, and whose real carriers often hop as small polarons, while in our tests the electrons' masses of 12 semiconductors were 8% off HSE06's."}, "notes": ["A carrier's mass is the harmonic mean over directions.", "The distance to the next band is the least at one k-point, among the states within 0.1 eV of the edge.", "A density-of-states mass gives the effective density of states at 300 K, and can lie under the conductivity mass where a band isn't parabolic.", "Values are capped at 50 mₑ. A heavier mass is only rough, and the interpolation's noise can make it far too light.", "The remaining notes are on the crystal's structure and ground state.", "The gap of a halide in r²SCAN+rVV10 is typically 25 to 35% too narrow, by our tests."], "caution": "Some of these results are doubtful; see the notes after them.", "structure": {"cell": {"a": 4.129, "c": 36.328}, "sites": [["Li", "1a", 0, 0, 0], ["Li", "1a", 0, 0, 0.1813], ["Li", "1a", 0, 0, 0.3629], ["Li", "1a", 0, 0, 0.5441], ["Li", "1a", 0, 0, 0.772], ["Li", "1b", "1/3", "2/3", 0.0905], ["Li", "1b", "1/3", "2/3", 0.2721], ["Li", "1b", "1/3", "2/3", 0.4537], ["Ga", "1b", "1/3", "2/3", 0.6607], ["Ga", "1b", "1/3", "2/3", 0.8884], ["Br", "1a", 0, 0, 0.0699], ["Br", "1a", 0, 0, 0.2515], ["Br", "1a", 0, 0, 0.4331], ["Br", "1a", 0, 0, 0.6149], ["Br", "1a", 0, 0, 0.8426], ["Br", "1b", "1/3", "2/3", 0.1607], ["Br", "1b", "1/3", "2/3", 0.3423], ["Br", "1b", "1/3", "2/3", 0.5239], ["Br", "1b", "1/3", "2/3", 0.7502], ["Br", "1b", "1/3", "2/3", 0.9779]], "relaxed_in": "r²SCAN+rVV10", "starting_structure": "a calculated one from the Alexandria database"}, "values": {"electron_mass_mₑ": 1.5, "electron_masses_by_direction_mₑ": {"in the ab plane": 0.97, "along c": "over 50"}, "electron_density_of_states_mass_mₑ": 2.3, "effective_density_of_conduction_states_at_300_K_per_cm3": 8.5e+19, "conduction_bottom_at": "M", "distance_to_the_next_conduction_band_eV": 0.59, "hole_mass_mₑ": 7.4, "hole_masses_by_direction_mₑ": {"in the ab plane": 4.9, "along c": "over 50"}, "hole_density_of_states_mass_mₑ": 5.7, "effective_density_of_valence_states_at_300_K_per_cm3": 3.4e+20, "valence_top_at": "H", "distance_to_the_next_valence_band_eV": 0.59}, "ground_state": {"method": "r²SCAN+rVV10", "program": "dft", "energy_above_hull_meV_per_atom": 86, "magnetic_order": "none"}, "notes_on_the_results": {"notes": ["Electrons, whose edge lies at M: 0.97 mₑ in the ab plane and over 100000 along c, with a harmonic mean of 1.46. Their density-of-states mass, with all bands and valleys, is 2.26 mₑ. At the edge's own wavevector, the next band lies 0.60 eV higher. Among the states within 0.1 eV of the edge, that vertical distance falls to about 0.59 eV.", "Holes, whose edge lies at H: 4.92 mₑ in the ab plane and over 100000 along c, with a harmonic mean of 7.39. Their density-of-states mass, with all bands and valleys, is 5.69 mₑ. At the edge's own wavevector, the next band lies 0.65 eV lower. Among the states within 0.1 eV of the edge, that vertical distance falls to about 0.59 eV.", "With spin–orbit coupling the valence top is at K, so the holes' masses may differ from these."]}, "run_times": {"this_property": ["r²SCAN+rVV10 single point with band energies, 5 runs (20 atoms, 36 k-points): from 12 s (bands at 19 k-points) to 61 s (bands at 320 k-points) on 16 vCPUs (Intel Xeon), summing to 3.0 min.", "r²SCAN+rVV10 single point with band energies (20 atoms, 36 k-points, bands at 2 k-points): 18 s on 4 vCPUs (Intel Xeon).", "BoltzTraP2, band interpolation and Boltzmann transport (20 atoms, 2 bands, 155 irreducible k-points): 4 s on 4 vCPUs (Intel Xeon).", "Together these used 50 vCPU-minutes."]}}